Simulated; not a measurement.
{"material": "A free film of monoclinic (P2₁/c) ZrO2 with (010) faces, 6 layers of cations thick, at its crystal's own lattice, with 1 × (HCl taken up) on each face of the cell", "series": ["A free film of monoclinic (P2₁/c) ZrO2 with (010) faces, 6 layers of cations thick, at its crystal's own lattice, with both faces ended alike. What changes is the ending.", "A free film of ZrO2 with faces that come from the fluorite cube's {100}, 6 layers of cations thick, at its crystal's own lattice, with 1 × (HCl taken up) on each face of the cell. What changes is the phase and its face.", "A free film of a compound in the phase monoclinic (P2₁/c) with (010) faces, 6 layers of cations thick, at its crystal's own lattice, with 1 × (HCl taken up) on each face of the cell. What changes is the compound.", "A free film of monoclinic (P2₁/c) ZrO2 with (010) faces, 6 layers of cations thick, at its crystal's own lattice, with n × (HCl taken up) on each face of the cell. What changes is the number n."], "method": "Plane-wave PAW DFT in VASP 6.6.1, with static nuclei and a 600 eV cutoff, on a neutral periodic film of Zr12O24H2Cl2 with 14 Å of vacuum and a dipole correction. It was cut from the crystal's r²SCAN+rVV10 structure (indexed on a cell of 5.130, 5.234 and 5.291 Å at 90.0°, 99.1° and 90.0°), with a face of 5.130 × 5.291 Å at 80.9°. Energies are on a 2×2 k-mesh that is shifted off Γ. Levels are on a 2×2 one with Γ, which can miss a band's edge, and so are HSE06's energies, as differences from r²SCAN+rVV10's. One-shot HSE06 is HSE06's energy and levels on r²SCAN+rVV10's orbitals, without self-consistency. There is no vibrational energy, substrate or electrode. The learned potential PET-MAD, with an electrostatic term of ours, relaxed 423 arrangements of a face on 1 cut of the crystal, with the inside held, and then 48 whole films. It also relaxed 1 start made from the forms that like films take at another thickness or strain, in a smaller cell or in a like compound. This film comes from such a start. With steps from PET-MAD, r²SCAN+rVV10 relaxed 4 structures, and this is the lowest that keeps the phase. The others ended +0.86, +0.92 and +0.93 eV from it. No larger cell was searched, and no other phase unless this film or a like one fell into it. Every atom was free, with no symmetry. The other functionals' values are single points on that structure and on its crystal's. By our own marks, a film keeps its phase if at most a twentieth of its middle layers' bonds break, as few are new, and as vectors they lie within 0.42 Å of the crystal's on average. A bond that moves by over 1.2 Å counts as broken.", "known_errors": ["We have no measured energy for this sort of ending.", "The crystals' ionisation energies in HSE06, one-shot or self-consistent, against 9 from photoemission on oxides and GaN: 7% off on average (our mark is 10%), and 3 are too large in size; the changes between them are 71% off (mark 50%), and 24 of 27 go the right way. This missed our marks.", "A search with twice the effort, from another seed, found a lower form, by over 0.02 J/m², in 3 of 34 films with an ending or moved ions that keep their phase. The largest gain was 0.09 J/m², or 8% of their mean surface energy.", "The records give the forms so found, but a film with no such start may have missed as much.", "With hydrogen on the faces, the levels depend on which of several nearly tied arrangements is lowest. In 33 of our first 94 watered films with several forms, those within 0.1 eV of each other differed by over 0.5 eV in the vacuum's step, and by up to 1.9 eV, or 30% of an ionisation energy.", "In PBEsol, Quantum ESPRESSO's energies for each area differ from VASP's by 1.1% on average, in 82 of our bare films.", "On average over the 319 of our bare ZrO2 films that had both, one-shot HSE06 differs from self-consistent HSE06 by 0.2% in the energy for each area, +0.05 eV (+0.6%) in the ionisation energy and +0.12 eV (+2.4%) in the gap."], "thickness_at_the_crystal's_density_nm": 1.57, "r²SCAN+rVV10_phase": "Of the 50 bonds that its middle has as cut, it has broken 0, and it has made 0 new. As vectors they lie 0.03 Å from the crystal's. The coordination there is 6.7. So it keeps its phase.", "energies": {"about": "The film's energy over that of its crystal and the gases, for the area of its two faces, so it's their mean. The cell takes up 2 HCl, as free molecules at 0 K.", "surface_energy_J_per_m2": {"r²SCAN+rVV10": 0.566, "r²SCAN": 0.409, "PBEsol": 0.364, "LDA": 0.44, "one-shot HSE06": 0.309, "HSE06": 0.307, "spread_as_percent_of_the_main_value": 46}, "the_compound's_usual_phase": "monoclinic (P2₁/c)", "the_film's_energy_over_that_phase's_crystal_and_the_gases_meV_per_cation": {"r²SCAN+rVV10": 157.8, "r²SCAN": 114.1, "PBEsol": 101.4, "LDA": 122.7, "one-shot HSE06": 86.0, "HSE06": 85.6}, "coverage": "3.73 × (HCl taken up) per nm²", "energy_of_the_change_from_the_bare_film_eV": {"for": "each (HCl taken up)", "r²SCAN+rVV10": -1.733, "r²SCAN": -1.637, "PBEsol": -1.618, "LDA": -1.907, "one-shot HSE06": -1.65, "HSE06": -1.654, "methods_agree_on_the_sign": "yes"}}, "r²SCAN+rVV10_stress": {"about": "The film's stress beyond its crystal's, as the mean of its two faces. It's positive where a face would shrink, and x is along the cell's first axis.", "surface_stress_N_per_m": {"xx": -0.74, "yy": -1.36, "xy": -0.89}}, "levels_eV": {"the_top's_vacuum_over_the_bottom's": {"r²SCAN+rVV10": 0.0, "r²SCAN": 0.0, "PBEsol": 0.0, "LDA": 0.0, "HSE06": 0.0}, "about_the_edges": "Against the vacuum beside each face. The film's own edges are its last filled and first empty levels, wherever in the film they lie. The crystal's edges are those of the bulk, placed by the mean potential at the middle layers' cations, so they leave out surface states and confinement.", "the_film's_own_edges": {"r²SCAN+rVV10": {"top": {"ionisation_energy": 8.51, "electron_affinity": 4.12}, "bottom": {"ionisation_energy": 8.51, "electron_affinity": 4.13}, "gap": 4.38}, "one-shot HSE06": {"top": {"ionisation_energy": 9.24, "electron_affinity": 3.68}, "bottom": {"ionisation_energy": 9.24, "electron_affinity": 3.69}, "gap": 5.56}, "HSE06": {"top": {"ionisation_energy": 9.23, "electron_affinity": 3.76}, "bottom": {"ionisation_energy": 9.23, "electron_affinity": 3.76}, "gap": 5.47}}, "the_crystal's_edges": {"r²SCAN+rVV10": {"top": {"ionisation_energy": 8.4, "electron_affinity": 4.26}, "bottom": {"ionisation_energy": 8.41, "electron_affinity": 4.26}, "gap": 4.14}, "one-shot HSE06": {"top": {"ionisation_energy": 9.13, "electron_affinity": 3.82}, "bottom": {"ionisation_energy": 9.14, "electron_affinity": 3.82}, "gap": 5.31}, "HSE06": {"top": {"ionisation_energy": 9.13, "electron_affinity": 3.91}, "bottom": {"ionisation_energy": 9.13, "electron_affinity": 3.91}, "gap": 5.22}}, "change_in_the_crystal's_ionisation_energy_from_the_bare_film_as_the_faces'_mean": {"r²SCAN+rVV10": 0.32, "one-shot HSE06": 0.32, "HSE06": 0.3, "methods_agree_on_the_sign": "yes"}}, "r²SCAN+rVV10_structure": {"about": "Coordinations are Hoppe's effective ones, with their weighted bond lengths. An anion's charge is Bader's, with its hydrogens'. A face's anions are those down to 1.2 Å under its outer layer of cations.", "space_group_within_0.05_A": "P-1", "its_cut_leaves_two_like_faces": true, "the_crystal": {"coordination": 6.7, "bond_A": 2.143, "bader_charge_e": 2.67, "anions": ["4 O on 3 cations at 2.10 Å, -1.31 e", "4 O on 4 cations at 2.21 Å, -1.36 e"]}, "layers_of_cations_from_the_top": {"coordination": [5.9, 6.7, 6.7, 6.7, 6.7, 5.9], "bond_A": [2.135, 2.141, 2.142, 2.142, 2.141, 2.135], "bader_charge_e": [2.62, 2.67, 2.67, 2.67, 2.67, 2.62]}, "each_face's_anions_and_any_foreign_ones_inside": {"top": ["1 Cl on 1 cation at 2.37 Å, -0.66 e", "3 O on 3 cations at 2.10 Å, -1.29 e", "1 OH on 2 cations at 2.14 Å, -0.67 e"], "bottom": ["1 Cl on 1 cation at 2.37 Å, -0.66 e", "3 O on 3 cations at 2.10 Å, -1.29 e", "1 OH on 2 cations at 2.14 Å, -0.67 e"]}, "cell_A": [[5.13, 0.0, 0.0], [0.84, 5.224, 0.0], [0.0, 0.0, 33.6]], "fractional_positions": {"Cl": "0.7023 0.3045 0.7912; 0.2974 0.6955 0.2088", "Zr": "0.7104 0.2160 0.7220; 0.7181 0.7079 0.6628; 0.2859 0.2907 0.6493; 0.2752 0.7907 0.5847; 0.7249 0.2085 0.5712; 0.7223 0.7100 0.5065; 0.2774 0.2908 0.4935; 0.2748 0.7922 0.4288; 0.7245 0.2101 0.4153; 0.7139 0.7100 0.3507; 0.2817 0.2927 0.3371; 0.2894 0.7845 0.2780", "H": "0.1262 0.7952 0.7114; 0.8736 0.2052 0.2886", "O": "0.9366 0.8526 0.7106; 0.4671 0.5076 0.6945; 0.4685 0.0193 0.6917; 0.9576 0.3520 0.6856; 0.0746 0.6624 0.6316; 0.5537 0.9780 0.6174; 0.5584 0.4799 0.6157; 0.0706 0.1618 0.6036; 0.9283 0.8385 0.5529; 0.4480 0.5196 0.5404; 0.4475 0.0198 0.5376; 0.9278 0.3382 0.5248; 0.0720 0.6626 0.4752; 0.5522 0.9809 0.4624; 0.5517 0.4812 0.4596; 0.0715 0.1622 0.4471; 0.9291 0.8389 0.3964; 0.4414 0.5208 0.3843; 0.4461 0.0226 0.3826; 0.9252 0.3382 0.3684; 0.0422 0.6485 0.3144; 0.5313 0.9813 0.3083; 0.5328 0.4930 0.3054; 0.0631 0.1479 0.2894"}}, "notes_on_the_results": {"doubts": ["It lies on another cut of the crystal than the one that breaks the fewest bonds, on which it ended higher or left its phase. Its cut leaves part of a rumpled layer on each face, so each of its layers here joins parts of two. Like films may lie on either cut, and a difference between them can be mainly due to that.", "The bare film that its change counts from lies on another cut of the crystal, so that change includes rearranging the film from one cut to the other."]}, "run_times": ["a crystal's r²SCAN+rVV10 relaxation in VASP, with steps from PET-MAD (12 atoms): 274 s on 16 vCPUs (AMD EPYC).", "a search of the faces with the learned potential PET-MAD, 5 runs (36 to 40 atoms): 97 to 191 s each on 16 vCPUs (AMD EPYC, Intel Xeon).", "a film's r²SCAN+rVV10 relaxation in VASP, with steps from PET-MAD, 5 runs (36 to 40 atoms): 402 to 777 s each on 16 vCPUs (AMD EPYC, Intel Xeon).", "relaxations with the learned potential PET-MAD, 4 runs (36 to 40 atoms): 18 to 37 s each on 8 vCPUs (AMD EPYC, Intel Xeon).", "a film's single points in VASP, in r²SCAN+rVV10, r²SCAN, PBEsol and the LDA, with Bader's charges by critic2, 2 runs (36 to 40 atoms): 552 to 1,039 s each on 16 vCPUs (AMD EPYC).", "a film's one-shot HSE06 single point in VASP, after one in r²SCAN+rVV10, 2 runs (36 to 40 atoms): 327 to 731 s each on 16 vCPUs (AMD EPYC).", "a film's HSE06 single point in VASP, after one in r²SCAN+rVV10, 2 runs (36 to 40 atoms): 2,090 to 2,167 s each on 32 vCPUs (AMD EPYC).", "a crystal's single points in VASP, in r²SCAN+rVV10, r²SCAN, PBEsol and the LDA, with Bader's charges by critic2 (12 atoms): 173 s on 8 vCPUs (AMD EPYC).", "a crystal's one-shot HSE06 single point in VASP, after one in r²SCAN+rVV10, 2 runs (12 atoms): 112 to 197 s each on 8 vCPUs (AMD EPYC).", "a crystal's HSE06 single point in VASP, after one in r²SCAN+rVV10 (12 atoms): 1,066 s on 16 vCPUs (AMD EPYC).", "a crystal's single points in VASP, in r²SCAN+rVV10, r²SCAN, PBEsol and the LDA, with Bader's charges by critic2 (12 atoms): 179 s on 16 vCPUs (AMD EPYC).", "a crystal's HSE06 single point in VASP, after one in r²SCAN+rVV10 (12 atoms): 1,148 s on 32 vCPUs (AMD EPYC).", "a molecule's r²SCAN+rVV10 relaxation in VASP, and its single points in the other functionals (2 atoms): 239 s on 16 vCPUs (AMD EPYC)."]}